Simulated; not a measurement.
{"formula": "La8RuIn2", "space_group": "C2/m", "property": "orbital make-up of the electronic states", "method": {"name": "r²SCAN, with Löwdin's projections of the states", "program": "our DFT code", "known_error": "In our tests on 61 crystals, our DFT code and VASP agreed within 0.05 eV on a centre and 1 point on a share nine times in ten, but another choice of orbitals often changes a share by 10 to 60% of itself, and typically moves a centre by 0.1 eV, or by 0.3 for an early metal's d and 0.7 for a metal's p."}, "notes": ["Our DFT code projects the states on free atoms' orbitals, made orthogonal by Löwdin's method, and our own script averages over energy, so counts and shares are approximate.", "A shell's centre is the mean energy of the middle 80% of its filled states, over all its element's atoms, and its marks are the means around their 10% and 90% points. Its count includes its share of the bonds, so a formally empty shell has one too.", "Energies are from the Fermi level, and states are counted down to −12 eV, or −17 for La 5d, In 5s and In 5p. A shell may have gaps between its marks, so its centre is a mean and needn't be a level. Weight in a distant band can pull a mark far out, and the centre too.", "Densities of states are of both spins, and are converged to about 5%, except beside narrow peaks and in dips. Those at the Fermi level are averaged over about 0.1 eV, so beside a steep edge they take in its tail.", "The rest of the states lies in shells that aren't named, such as most elements' outer s, or in no orbital, as between the atoms. Most metals' empty p shells aren't projected on, so their neighbours' counts and shares take in part of that weight.", "The d shell of La is wide enough to take in part of the neighbours' states, so its weight in the filled states and at the Fermi level can be too high.", "The f shell of La is empty in the free atom, so its count is mixed in from other states, and its weight in the filled states and at the Fermi level depends much on the projection.", "These states are calculated without spin–orbit coupling, which would split In 5p."], "structure": {"cell": {"a": 18.64, "b": 5.695, "c": 7.05, "beta": 111.33}, "sites": [["La", "4i", 0.0923, 0, 0.3954], ["La", "4i", 0.1441, 0, 0.9149], ["La", "4i", 0.2895, 0, 0.7593], ["La", "4i", 0.4981, 0, 0.2188], ["Ru", "2a", 0, 0, 0], ["In", "4i", 0.3232, 0, 0.3151]], "relaxed_in": "r²SCAN", "starting_structure": "a calculated one from the Alexandria database"}, "values": {"filled_shells": {"La 5d": {"electrons_per_atom": 2.2, "centre_eV": -1.33, "lower_mark_eV": -3.4, "upper_mark_eV": -0.3}, "La 4f": {"electrons_per_atom": 0.1, "centre_eV": -1.09, "lower_mark_eV": -2.5, "upper_mark_eV": -0.2}, "Ru 4d": {"electrons_per_atom": 7.3, "centre_eV": -2.19, "lower_mark_eV": -2.7, "upper_mark_eV": -1.2}, "In 5s": {"electrons_per_atom": 1.2, "centre_eV": -5.32, "lower_mark_eV": -5.6, "upper_mark_eV": -4.7}, "In 5p": {"electrons_per_atom": 2.2, "centre_eV": -1.32, "lower_mark_eV": -2.2, "upper_mark_eV": -0.6}}, "states_at_the_fermi_level_per_eV_per_atom": 0.89, "mean_states_per_eV_per_atom_in_ranges_from_the_fermi_level": {"−1.5 to 0 eV": 1.04, "−0.3 to 0 eV": 0.87, "0 to 0.3 eV": 0.96, "0 to 1.5 eV": 1.37}, "shares_at_the_fermi_level_percent": {"La 5d": 73, "La 4f": 9, "Ru 4d": 4, "In 5p": 4, "the rest": 9}, "states_at_the_fermi_level_per_eV_per_atom_of_its_element": {"La 5d": 0.9, "La 4f": 0.11, "Ru 4d": 0.41, "In 5s": 0.015, "In 5p": 0.19}}, "ground_state": {"method": "r²SCAN", "program": "our DFT code", "energy_above_hull_meV_per_atom": 32, "magnetic_order": "none"}, "repeats": [{"of": "the analysis of the shells", "report": ["Our own script projected VASP's r²SCAN states of our DFT code's structure on free atoms' orbitals, made orthogonal by Löwdin's method, so counts and shares are approximate.", "Filled states per atom, of the shells that this analysis covers, with their centre, and in brackets their mean energies around the 10% and the 90% mark: La 5d, 2.3 electrons at −1.34 eV (−3.49 to −0.26); La 4f, 0.2 electrons at −1.11 eV (−2.57 to −0.16); Ru 4d, 7.2 electrons at −2.18 eV (−2.72 to −1.22); In 5s, 1.1 electrons at −5.33 eV (−5.58 to −4.68); In 5p, 2.1 electrons at −1.32 eV (−2.23 to −0.58).", "Energies are from the Fermi level, and states are counted down to −12 eV, or −17 for La 5d, In 5s and In 5p. A shell may have gaps between its marks, and a little weight in a distant band can pull either one far out. The d shell of La is wide enough to take in part of its neighbours' states, so its count can be too high. The f shell of La is empty in the free atom, so what is counted in it is mixed in from other states, and depends much on the projection."]}, {"of": "the analysis of the Fermi level", "report": ["Our own script projected VASP's r²SCAN states of our DFT code's structure on free atoms' orbitals, made orthogonal by Löwdin's method, so counts and shares are approximate.", "States at the Fermi level, per eV and per atom of each element: La 5d 0.889, La 4f 0.113, Ru 4d 0.405, In 5s 0.015 and In 5p 0.191. So the states there are 73% La 5d, 9% La 4f, 4% Ru 4d, 4% In 5p and 9% in other orbitals. The d shell of La is wide enough to take in part of its neighbours' states, so its share can be too high. The f shell of La is empty in the free atom, so its share depends much on the projection.", "All the states, of both spins, per eV and atom: 0.885 at the Fermi level. Below it they average 0.874 over 0.3 eV and 1.037 over 1.5 eV, and above it 0.962 and 1.353.", "Within 1.5 eV of the Fermi level, and averaged over about 0.1 eV, that density is highest (2.45) at the upper end of that range. It is lowest (0.74) at −0.40 eV."]}], "notes_on_the_results": {"notes": ["Within 1.5 eV of the Fermi level the density of states, per eV and atom and averaged over about 0.1 eV, is highest (2.55) at the upper end of that range. Within 1.5 eV of the Fermi level it is lowest (0.75) at −0.40 eV."]}, "run_times": {"this_property": ["Our DFT code, r²SCAN single point with density of states (11 atoms, 294 k-points, 1,440-point k-mesh for the density of states): 1.8 min on 16 vCPUs (AMD EPYC)."]}}